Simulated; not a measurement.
{"formula": "Hg2ZnS3", "space_group": "Cmc2_1", "property": "point defect", "of": {"defect": "La on Hg's site"}, "method": {"name": "r²SCAN supercell at one k-point, searched from several starting structures in PBEsol, corrected for its size, and set against HSE06's band edges", "program": "VASP 6.6.1, with our DFT code for the band edges and the permittivity, and pydefect 0.10.1 for the correction", "known_error": "Twenty donors' levels were 0.15 eV from measured ones on average, but the seven deeper than 0.1 eV were 0.4 off and the worst 1.4; formation energies were 0.5 eV off for Schottky and Frenkel pairs, nearly all in halides, and a like calculation of neutral oxygen vacancies was 0.8 eV off."}, "notes": ["Charges from +1 to −1 were calculated, in a supercell of 48 atoms whose images lie 9.7 Å apart. There, at one mean-value k-point, away from Γ, VASP relaxed eleven defect structures with PBEsol, and then, with r²SCAN, the best at each charge that the defect held. A relaxation stops, often at its first step in the second functional, once it is predicted to gain under 4 meV more in the first or 8 meV in the second, and that gain is counted. One that runs out of steps may have up to 50 meV left. The size correction (after Kumagai and Oba) uses a static permittivity of 15.1 to 16.4 by axis.", "The band edges are HSE06's, by our DFT code, 1.3 eV apart. Aligned by the mean electrostatic potential, HSE06's valence-band top lies 0.38 eV below r²SCAN's, and its conduction-band bottom 0.24 eV above r²SCAN's, whose gap is 0.64 eV with the supercell's settings. These values leave out spin–orbit coupling, which narrows the ground state's gap by 0.02 eV. Unless it is said below, a deep level stays put while those edges move, so its depth changes by that edge's shift.", "Only the nearest neighbours are listed, so longer bonds may be left out."], "caution": "Some of these results are doubtful; see the notes after them.", "values": {"stable_charges": null, "transition_levels": null, "formation_energy_with_fermi_level_at_valence_band_top_eV": null, "formation_energy_with_fermi_level_in_mid_gap_eV": null}, "structure": {"cell": {"a": 12.163, "b": 7.035, "c": 6.626}, "sites": [["Hg", "8b", 0.1621, 0.1712, 0], ["Zn", "4a", 0, 0.3397, 0.4985], ["S", "4a", 0, 0.3579, 0.8524], ["S", "8b", 0.1558, 0.1774, 0.3876]], "relaxed_in": "r²SCAN", "starting_structure": "a calculated one from the Alexandria database"}, "ground_state": {"method": "r²SCAN", "program": "our DFT code", "energy_above_hull_meV_per_atom": 27, "magnetic_order": "none"}, "notes_on_the_results": {"notes": ["The defect's levels aren't settled, since at a charge of −1 the whole cell rearranged. Started from the same rearrangement, the perfect supercell gains nothing that matters in PBEsol, so the rearrangement is the defect's own, and reaches too far for this cell.", "The study goes on without counting those runs of the defect, so none of the numbers below is settled. That leaves no calculated state at a charge of −1, though one there may be stable. It may lie far lower, so any formation energy below may be far too high, and any charge beyond those that were calculated is a guess. As the Fermi level rises through the gap, the defect's charge goes from +1 to 0. (+1/0) is shallow: no deeper state of its electron was found, and a hydrogen-like model with a calculated band mass of 0.11 free-electron masses binds it by under 0.01 eV.", "At a charge of +1, it has 5 S at 2.72 to 3.21 Å, where Hg had 4 S at 2.57 Å, and lies 0.6 Å off the site.", "Formation energy, not settled: 0.61 eV with the Fermi level in mid-gap (−0.01 eV at the valence-band top and 1.24 eV at the conduction-band bottom), under the conditions of growth that favour the defect most, with chemical potentials, counted from the elements at 0 K, of −5.57 eV for La and 0.00 eV for Hg, in equilibrium with elemental Hg, solid HgS from the Materials Project and solid La₂S₃ from the Materials Project. Where the energy is below zero, the defect would form until it had moved the Fermi level. These energies put the crystal 27 meV per atom above its competing phases of other formulas, which is within the functional's error, so it is taken as level with them, which narrows the chemical potentials' range or fixes them.", "At a charge of −1 at least one starting structure didn't settle, or rearranged the whole cell, and is left out. Where La has a partly filled d or f shell, its levels are less sure, since r²SCAN misplaces such a shell. At a charge of −1 the extra electrons spread widely from each of the search's usual starting structures that settled in PBEsol, whose conduction band lies too low. So four distorted starting structures were relaxed again at a k-point where that band lies 0.86 eV higher. The lowest structure that kept those electrons localised is the best at that charge back at the usual k-point, but its distortion reaches too far for this cell. A DX centre isn't ruled out.", "These further numbers aren't settled. A state at a charge of −1 isn't counted, since the whole cell rearranged. If it is counted, then by r²SCAN's own states, at +1 and −1, the uncounted state at a charge of −1 misses being stable by 1.29 eV.", "The remaining notes are on the crystal's structure and ground state.", "Without spin–orbit coupling, a narrow gap in r²SCAN of a compound of Sb, Te, Hg or Tl can be too wide as well as too narrow."]}, "run_times": {"this_property": ["Our DFT code, r²SCAN single point (12 atoms, 36 k-points): 11 s on 4 vCPUs (AMD EPYC).", "Our DFT code, HSE06 single point (12 atoms, 64 k-points): 1.7 min on 16 vCPUs (AMD EPYC).", "Our DFT code, r²SCAN single point with band energies (12 atoms, 64 k-points, bands at 4 k-points): 15 s on 4 vCPUs (AMD EPYC).", "Our DFT code, r²SCAN DFPT Γ-point phonons, permittivity and Born charges with their ground state (12 atoms, 126 k-points, further k-points of its own for the field's response): 1.8 min on 16 vCPUs (AMD EPYC).", "pydefect, finite-size charge corrections, 11 runs: 1 to 2 s each on 4 vCPUs (AMD EPYC), summing to 20 s.", "Its runs, timed or not, include those on the perfect crystal, and any on an element, but not those behind its hull of competing phases."]}}